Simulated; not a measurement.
{"property": "core-level binding energies and their shifts (XPS)", "surface": "bare TiN(100)", "species": "What this step leaves on the surface.", "step": "Dissociative adsorption, on bare TiN(100): AlMe₃ monomer dissociates at its bond to Me", "equation": "AlMe₃ → AlMe₂* + Me*", "notation": "A star marks what is bound to the surface. Me is methyl. AlMe₃ arrives as a monomer. Such compounds can form dimers or chains, and the energies leave out what it takes to part those.", "molecules": ["AlMe₃, trimethylaluminium (TMA)"], "series": ["Core levels after a step on several surfaces: AlMe₃ monomer dissociates at its bond to Me, changing the surface", "Core levels after a step on bare TiN(100): MMe₃ dissociates at its bond to Me, changing the central atom M", "Core levels after a step on bare TiN(100): AlL₃ dissociates at its bond to L, changing the ligand L", "Core levels after a step on bare TiN(100): a precursor of Al dissociates at its bond to Me, changing the rest of the precursor", "Core levels after a step on bare TiN(100): AlMe₃ monomer loses one Me after another, the first as it arrives from the gas, changing the number of ligands already lost"], "slab": "The slab was cut from the bulk crystal, with 4 atomic layers. The lowest 2 are held at the bulk's places. Here its cell has 52 Ti, 52 N, Al, 3 C and 9 H in all, on 1.16 nm², which makes 0.86 of the added species per nm².", "definition": "A binding energy is the energy that takes one electron out of that atom's core shell, with the other electrons relaxed and the nuclei held, as in the main line of an X-ray photoelectron spectrum (XPS). It counts from the Fermi level. For a shift from a gas, the clean face's work function is added. A shift is this line less the other, so that a positive one is a higher binding energy. Its initial-state part is the change in the depth of the shell's Kohn–Sham level without a hole, and its final-state part is the rest, which is negative where the hole is better screened. Satellites, multiplets and vibrations are left out.", "method": "Plane-wave PAW DFT in VASP 6.6.1, in r²SCAN, RPBE and PBEsol, all on that one structure, with a cutoff of 450 eV, real-space projectors, Gaussian smearing of 0.15 eV, a Γ-centred 3×3 mesh, and the Coulomb kernel cut off across the vacuum. The PAW files are Ti_sv, N_GW, Al_GW, C and H. Each energy is the difference of two self-consistent total energies, with and without the hole (ΔSCF). The hole is spherical and has no spin, and the rest of the core is frozen. The runs have no spin. The electron goes to the Fermi level. Our own classical correction, for a charge and its mirror image with the calculated dipole, takes out the repulsion of the hole's periodic images. Charges are Bader's, from critic2, and count the hole's own. They're only a rough guide to a shift, since a hole makes its atom's basin swell, and the border between two atoms of one element moves easily. So a species' gain of Bader electrons overstates what the hole draws from the slab, most of all where its atom is bonded to the surface. A bond here is a distance within about 0.4 Å of the sum of two covalent radii. For H that is 0.3 Å, so a line's fragment may be named without an H that bridges to the surface.", "scale": "The calculation gives only differences, so each functional is made to match one measured line of each element, which no shift depends on: Al 2p3/2 at 72.7 eV from the Fermi level in aluminium (as given by Preobrajenski et al., 2021); C 1s at 290.84 eV in CH4 gas (as given by Wang and Chong, 2025); Ti 2p3/2 at 453.8 eV from the Fermi level in titanium (as given by the X-Ray Data Booklet); N 1s at 405.52 eV in NH3 gas (as given by Jana and Herbert, 2023).", "known_errors": "Our lab check was on faces of metals, clean and with atoms or small molecules. r²SCAN missed 19 measured shifts of the substrate's own top atoms by 0.07 eV on average, or 20% of their mean size (RPBE by 0.06 eV and PBEsol by 0.06 eV), and by 0.1 at most, and had the right sign in 15 of the 15 of 0.2 eV or more. It missed 34 binding energies by 0.20 eV on average, or 0.05% (RPBE by 0.26 eV and PBEsol by 0.27 eV), and by 0.7 at most. In a change of those from one species or surface to another it missed by 0.29 eV, or 23% of the changes' mean size. That met our own marks. It had no case like this one, with such a species on this sort of substrate, so these values' errors may be larger. The scale of Al and Ti is set in a metallic crystal, and carries over to other materials less well. On such scales r²SCAN's binding energies of gases were off from measurements by -0.1 to +0.1 eV for Sn, -1.2 to -0.3 eV for Ti, -1.1 to -0.3 eV for Cr, +0.3 to +0.4 eV for Fe and +0.2 to +0.9 eV for Co (at most 0.3%), and no other element was tested. A distance between such a line and another element's has that error too, and shifts between like compounds should be surer. On the molecules by which we chose the PAW files, r²SCAN's shifts differed on average from those of all-electron PySCF, whose whole core relaxes, by 0.15 eV for Al (6%; 6 molecules; 0.09 eV in the final-state part alone), 0.05 eV for C (1%; 10 molecules; 0.03 eV in the final-state part alone), 0.09 eV for Ti (3%; 3 molecules; 0.10 eV in the final-state part alone) and 0.04 eV for N (1%; 8 molecules; 0.02 eV in the final-state part alone). In tests on Al, Cu or Ru, a line moved by 0.02 eV on average and 0.07 at most with the holes twice as far apart, at the same coverage (6 holes, in PBEsol); by 0.01 eV on average and 0.02 at most with a finer k-mesh (6 holes, in PBEsol); by 0.04 eV on average and 0.14 at most with a cutoff of 600 eV and exact projectors (6 holes, in r²SCAN). At the top of a tall species the holes' distance moved one by 0.11 eV. No thicker slab of a metal was tested. No shift of a surface species from a free molecule was checked against measurements, and such a one also has the error of the face's vacuum level. The lines are for this coverage, and include the field of the species in the other cells. In three PBEsol tests outside metals, a quarter of the coverage moved a line by 0.14 to 0.37 eV, or 14 to 27% of the species' change to the vacuum level. A line also depends on its structure: bonds 0.02 Å shorter moved one molecule's Hf 4f by 0.22 eV.", "doubts_on_the_structure": ["The program warned of the electronic state or energy of the lowest product (density in vacuum)."], "substrate": {"about": "Its own lines are of a hole in a supercell of 128 atoms of the bulk crystal, at the slab's calculated lattice. The scales' crystals have lattices of their own, so even a pure metal's line can differ a little from the one that sets its scale.", "binding_energy_eV": {"Ti 2p3/2": {"r²SCAN": 454.73, "RPBE": 454.75, "PBEsol": 454.76}, "N 1s": {"r²SCAN": 397.22, "RPBE": 397.22, "PBEsol": 397.43}}, "clean_face's_work_function_eV": {"r²SCAN": 2.71, "RPBE": 2.63, "PBEsol": 2.91}, "work_function_with_the_species_in_r²SCAN_eV": 3.35}, "lines": [{"line": "Al 2p3/2", "atom": "Al1", "which_is": "Al in C2H6Al, bonded to 2 C, and to N and Ti of the surface", "atoms_like_it_with_itself": 1, "bond_lengths_ang": {"C": [1.99, 2.0], "surface N": [1.92], "surface Ti": [2.69]}, "height_over_the_clean_face's_outermost_heavy_atom_ang": 1.9, "binding_energy_eV": {"r²SCAN": 72.56, "RPBE": 72.58, "PBEsol": 72.58}, "shifts": [{"from": "free AlMe3's Al bonded to 3 C", "eV": {"r²SCAN": -4.07, "RPBE": -4.08, "PBEsol": -3.84}, "initial-state_part_in_r²SCAN_eV": -0.68, "final-state_part_in_r²SCAN_eV": -3.39}], "in_r²SCAN": {"bader_charge_without_and_with_the_hole_e": [1.83, 1.45], "species'_gain_of_bader_electrons_with_the_hole": 1.07, "correction_for_the_hole's_images_already_included_eV": -0.01}}, {"line": "C 1s", "atom": "C2", "which_is": "C in CH3, bonded to 3 H, and to Ti of the surface", "atoms_like_it_with_itself": 1, "bond_lengths_ang": {"H": [1.1, 1.1, 1.1], "surface Ti": [2.16]}, "height_over_the_clean_face's_outermost_heavy_atom_ang": 2.3, "binding_energy_eV": {"r²SCAN": 283.07, "RPBE": 283.06, "PBEsol": 283.06}, "shifts": [{"from": "free AlMe3's C bonded to 3 H and Al", "eV": {"r²SCAN": -3.68, "RPBE": -3.75, "PBEsol": -3.58}, "initial-state_part_in_r²SCAN_eV": -1.14, "final-state_part_in_r²SCAN_eV": -2.54}], "in_r²SCAN": {"bader_charge_without_and_with_the_hole_e": [-0.35, -1.21], "species'_gain_of_bader_electrons_with_the_hole": 0.55, "correction_for_the_hole's_images_already_included_eV": -0.04}}, {"line": "C 1s", "atom": "C3", "which_is": "C in C2H6Al, bonded to 3 H and Al", "atoms_like_it_with_itself": 2, "bond_lengths_ang": {"H": [1.09, 1.1, 1.1], "Al": [1.99]}, "height_over_the_clean_face's_outermost_heavy_atom_ang": 2.7, "binding_energy_eV": {"r²SCAN": 284.24, "RPBE": 284.2, "PBEsol": 284.22}, "shifts": [{"from": "free AlMe3's C bonded to 3 H and Al", "eV": {"r²SCAN": -2.51, "RPBE": -2.61, "PBEsol": -2.41}, "initial-state_part_in_r²SCAN_eV": -0.15, "final-state_part_in_r²SCAN_eV": -2.36}], "in_r²SCAN": {"bader_charge_without_and_with_the_hole_e": [-0.78, -1.39], "species'_gain_of_bader_electrons_with_the_hole": 0.67, "range_of_the_like_atoms'_initial-state_shifts_from_this_one_eV": [0.0, 0.08], "correction_for_the_hole's_images_already_included_eV": -0.04}}, {"line": "Ti 2p3/2", "atom": "Ti4", "which_is": "surface Ti bonded to 5 N, and to C of the species", "atoms_like_it_with_itself": 1, "bond_lengths_ang": {"N": [2.11, 2.11, 2.12, 2.15, 2.28], "species C": [2.16]}, "height_over_the_clean_face's_outermost_heavy_atom_ang": 0.1, "binding_energy_eV": {"r²SCAN": 455.12, "RPBE": 455.03, "PBEsol": 455.0}, "shifts": [{"from": "the substrate's own line", "eV": {"r²SCAN": 0.39, "RPBE": 0.28, "PBEsol": 0.24}, "initial-state_part_in_r²SCAN_eV": 0.33, "final-state_part_in_r²SCAN_eV": 0.06}], "in_r²SCAN": {"bader_charge_without_and_with_the_hole_e": [1.93, 1.55], "correction_for_the_hole's_images_already_included_eV": 0.0}}, {"line": "N 1s", "atom": "N5", "which_is": "surface N bonded to 5 Ti, and to Al of the species", "atoms_like_it_with_itself": 1, "bond_lengths_ang": {"Ti": [2.1, 2.15, 2.18, 2.19, 2.24], "species Al": [1.92]}, "height_over_the_clean_face's_outermost_heavy_atom_ang": 0.0, "binding_energy_eV": {"r²SCAN": 397.16, "RPBE": 397.16, "PBEsol": 397.38}, "shifts": [{"from": "the substrate's own line", "eV": {"r²SCAN": -0.05, "RPBE": -0.06, "PBEsol": -0.06}, "initial-state_part_in_r²SCAN_eV": -0.12, "final-state_part_in_r²SCAN_eV": 0.07}], "in_r²SCAN": {"bader_charge_without_and_with_the_hole_e": [-2.02, -1.63], "correction_for_the_hole's_images_already_included_eV": 0.0}}, {"line": "Ti 2p3/2", "atom": "Ti6", "which_is": "surface Ti bonded to 5 N, and to Al of the species", "atoms_like_it_with_itself": 1, "bond_lengths_ang": {"N": [2.02, 2.05, 2.12, 2.14, 2.24], "species Al": [2.69]}, "height_over_the_clean_face's_outermost_heavy_atom_ang": -0.1, "binding_energy_eV": {"r²SCAN": 454.66, "RPBE": 454.64, "PBEsol": 454.62}, "shifts": [{"from": "the substrate's own line", "eV": {"r²SCAN": -0.07, "RPBE": -0.11, "PBEsol": -0.13}, "initial-state_part_in_r²SCAN_eV": -0.2, "final-state_part_in_r²SCAN_eV": 0.13}], "in_r²SCAN": {"bader_charge_without_and_with_the_hole_e": [1.6, 1.2], "correction_for_the_hole's_images_already_included_eV": 0.0}}], "agreement_of_the_functionals": {"shifts_whose_sign_they_agree_on": 4, "shifts_whose_sign_they_disagree_on": 0, "other_shifts_within_0.1_eV_of_zero_in_one_or_more": 2, "their_mean_span": "0.14 eV, or 8% of the shifts' mean size"}, "clean_face's_top_atoms'_binding_energies_in_r²SCAN_eV": ["N bonded to 5 Ti, 0.0 Å deep: 396.83", "Ti bonded to 5 N, 0.2 Å deep: 454.80", "N bonded to 6 Ti, 2.2 Å deep: 397.44", "Ti bonded to 6 N, 2.2 Å deep: 454.55"], "structure": {"about": "In Å, with z along the outward normal. The atoms with lines are numbered, and the rest of the species and the slab's nearest atoms follow.", "cell_ang": [[10.77, 0.0, 0.0], [0.0, 10.77, 0.0], [0.0, 0.0, 21.0]], "atoms": ["Al1 0.00 0.00 0.00", "C2 4.89 -1.21 0.40", "C3 0.94 -1.57 0.80", "Ti4 4.92 -1.18 -1.75", "N5 0.39 0.09 -1.88", "Ti6 -1.81 -0.35 -1.97", "C 0.28 1.80 0.82", "H 1.32 1.97 1.09", "H -0.31 1.81 1.75", "H -0.06 2.71 0.30", "H 4.42 -0.30 0.81", "H 4.34 -2.07 0.79", "H 5.91 -1.26 0.80", "H 0.97 -2.54 0.28", "H 1.97 -1.34 1.07", "H 0.39 -1.80 1.73", "N -3.79 -0.75 -1.91", "N -1.71 -0.34 -4.02", "Ti 0.34 0.07 -3.98", "N 5.33 -3.25 -1.91", "N 2.85 -1.58 -1.93", "N -2.14 1.75 -1.91", "N -1.31 -2.43 -1.91", "Ti 2.49 0.50 -2.04", "N 4.50 0.92 -1.92", "Ti -0.05 2.22 -2.00", "Ti 0.79 -2.06 -2.00", "N 4.92 -1.16 -4.03", "N 1.19 -4.07 -1.88", "N -0.47 4.23 -1.88", "Ti -3.81 -0.76 -4.06", "Ti -3.38 -2.84 -2.04", "Ti -4.22 1.33 -2.04", "Ti -2.11 1.72 -4.04", "Ti -1.30 -2.39 -4.05", "Ti 3.28 -3.65 -2.04", "N 2.03 2.57 -1.90", "N 2.43 0.49 -4.03", "N 0.78 -1.99 -4.03", "N -0.05 2.15 -4.03"]}, "run_times": ["the ground state of a slab in VASP, in PBEsol and then RPBE and then r²SCAN (117 atoms): 3,392 s on 16 vCPUs (AMD EPYC).", "a core hole of a slab in VASP, in PBEsol and then RPBE and then r²SCAN, 6 runs (117 atoms): 2,284 to 4,106 s each on 16 vCPUs (AMD EPYC, Intel Xeon)."]}